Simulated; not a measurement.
{"formula": "Ag2CuPuCl8", "space_group": "P-1", "property": "refractive index and optical absorption", "method": {"name": "r²SCAN+rVV10 by independent particles, moved to HSE06's gap, without excitons, local fields, phonons or spin–orbit coupling", "program": "dft", "known_error": "We have no test on magnets, and in our tests on 54 other crystals with direct gaps over 1.2 eV, it missed the refractive index measured below the gap by 3% on average."}, "notes": ["Spin–orbit coupling, which is left out, splits a partly filled f shell, and may change the gap and this spectrum markedly.", "HSE06 can hold up moments and open a false gap in a compound of more than divalent copper that is really a metal.", "The onsets share the error of HSE06's gap. We have no test on such magnets, and in our tests on four magnetic dioxides of actinides HSE06 missed the measured gap by 0.3 eV on average.", "The remaining notes are on the crystal's structure and ground state.", "r²SCAN binds monovalent Cu in halides too weakly against divalent Cu and the metal, by 0.3 to 0.5 eV for each Cu atom in our tests against measurement. So it makes the real CuCl, CuBr and CuI unstable, and halides with less Cu too stable.", "A partly filled 5f shell has several states in r²SCAN, and a calculation can end in one that is up to 0.1 eV per atom above the lowest, with another gap and another ranking of the magnetic orders.", "r²SCAN puts the filled 5f levels of plutonium too high and the empty ones too low, so the real gap may be much wider than r²SCAN's, as it was by 1.5 to 2 eV in our tests of three dioxides.", "r²SCAN+rVV10 can choose the wrong magnetic order, or give one to a crystal that really has none."], "caution": "Some of these results are doubtful; see the notes after them.", "values": {"refractive_index_at_long_wavelengths": 2.37, "electronic_permittivity": 5.7, "refractive_index_at_589_nm": 2.09, "refractive_index_at_589_nm_by_polarisation": {"at 46° from b": 1.24, "at 48° from c": 2.38, "at 43° from c": 2.64}, "birefringence_at_long_wavelengths": 0.644, "birefringence_at_589_nm": 1.397, "abbe_number": null, "onset_of_direct_absorption_at_1_per_μm_eV": 1.45, "onset_above_band_gap_eV": 0.08, "onset_of_direct_absorption_at_10_per_μm_eV": 1.68, "direct_absorption_at_589_nm_per_μm": 26, "efficiency_of_an_ideal_solar_cell_0.5_μm_thick_by_direct_absorption_percent": 31.1}, "structure": {"cell": {"a": 6.01, "b": 6.264, "c": 7.648, "alpha": 87.6, "beta": 88.49, "gamma": 86.19}, "sites": [["Ag", "2i", 0.5036, 0.5117, 0.225], ["Cu", "1a", 0, 0, 0], ["Pu", "1b", 0, 0, 0.5], ["Cl", "2i", 0.2135, 0.15, 0.7677], ["Cl", "2i", 0.2566, 0.1547, 0.2562], ["Cl", "2i", 0.2295, 0.6907, -0.0013], ["Cl", "2i", 0.2565, 0.6503, 0.502]], "relaxed_in": "r²SCAN+rVV10", "starting_structure": "a calculated one from the Alexandria database"}, "ground_state": {"method": "r²SCAN+rVV10", "program": "dft", "energy_above_hull_meV_per_atom": 35, "magnetic_order": "antiferromagnetic"}, "notes_on_the_results": {"notes": ["Every transition is moved up by 0.98 eV, which makes the least direct gap 1.37 eV, as in HSE06. That is also its band gap.", "The transition across r²SCAN+rVV10's least direct gap is forbidden or nearly so: its Kane energy 2|p|²/m is under 0.01 eV. No transition at that point up to 3.0 eV higher has a mean Kane energy of 1 eV.", "Some polarisation reaches 1 per μm at 1.39 eV, and at 1.70 eV all of them do, a spread of 0.31 eV. The first polarisation lies at 44° from b and the last at 41° from a, 90° apart.", "Up to 8 eV, the mean ε₂, smoothed by 0.1 eV, has peaks of 7.8 at 1.8 eV and 2.5 at 6.3 eV.", "Light of 589 nm lies above the direct gap, so the index there is the real part of a complex one, which we haven't tested and which can change fast with the wavelength. The mean index doesn't rise from 656 nm to 486, where it is 2.56 and 1.67, so it has no Abbe number.", "The mean indices, the absorption, its onsets and the efficiency are from n and k averaged over the three principal polarisations, whose permittivities are the eigenvalues of the complex tensor. The electronic permittivity is the mean of those eigenvalues in the static limit, and so needn't be the mean index squared. At 589 nm the three polarisations have indices of 1.24, 2.37 and 2.65, and coefficients 4πk/λ of 48, 7.7 and 22 per μm. The onsets that are given for single polarisations are for linear ones, which needn't be these. Where the polarisations differ much, a real film or powder can be far from their mean, depending on its grains' size and orientation. Strong transitions at lower photon energies push at least one polarisation's ε₁ near or below zero there. Local fields and those transitions' lifetimes would move and weaken that resonance, so the values at this wavelength are only rough.", "Sunlight (AM1.5G) offers 34.0 mA/cm² above the band gap of 1.37 eV, of which a film 500 nm thick on a mirror, with no reflection at its front, absorbs 31.5. With only the radiative loss of a perfect absorber with that gap, a film's efficiency would be 31.1%. That is as uncertain as the absorption near the edge.", "The shift exceeds the gap that it corrects, so the strength of the absorption near the edge is uncertain. Where that absorption is strong, the index is uncertain too, even at long wavelengths. In a magnet one shift for all transitions is crude, and those within an ion's own shell, which colour many such crystals, are missing. With Pu, spin–orbit coupling could lower the edge by anything from almost nothing to about 1.2 eV, and no value from this spectrum is corrected for that. If p, d or f levels of Pu form a band edge, spin–orbit coupling mixes them, which can brighten a weak or forbidden transition, though not one that parity forbids, and can shrink the spread between polarisations. r²SCAN+rVV10 misplaces the f levels of Pu, so the transitions from or to them are unreliable.", "The remaining notes are on the crystal's structure and ground state.", "The crystal's relaxation moved far from the starting structure.", "The ground state's moments on plutonium are the spins alone, without the orbital moments that spin–orbit coupling brings. The real moments on plutonium, and their order, may be quite different, or they may vanish."]}, "run_times": {"this_property": ["HSE06 single point with band energies, 2 runs (24 atoms, 18 k-points, bands at 6 k-points, spin-polarised): 28 to 37 min each on 32 vCPUs (Intel Xeon).", "PBEsol+U single point, 2 runs (24 atoms, 4 k-points, spin-polarised): 34 s to 1.7 min each on 4 vCPUs (Intel Xeon).", "PBEsol+U search for the lowest filling of the orbitals (24 atoms, 4 k-points, spin-polarised, light settings): 3.5 min on 4 vCPUs (Intel Xeon).", "r²SCAN+rVV10 single point with independent-particle optics, 2 runs (24 atoms, 72 k-points, spin-polarised): 3.6 min (1 k-point for the optics, 54 empty bands) and 31 min (130 empty bands, k·p interpolation between the k-points) on 16 vCPUs.", "Together these used 44 vCPU-hours."]}}